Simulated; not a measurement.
{"formula": "TeO2", "space_group": "Pmc2_1", "property": "second-order optical susceptibility", "method": {"name": "r²SCAN perturbation theory to third order, for the electrons at low frequency with the ions held, on the structure from r²SCAN+rVV10", "program": "The DFT code, with our own scripts for the figures over directions", "known_error": "In our tests on 17 crystals with gaps over 1.5 eV in r²SCAN, a main entry was typically 15% from the one measured with infrared light and at worst 3 times it, in NaNO₂, and small entries were far rougher."}, "notes": ["The response has local fields but no excitons, and keeps r²SCAN's own gap, which is about 3.9 eV on its k-mesh, though a mesh can miss the band edges.", "d is half of χ⁽²⁾, in Voigt's notation with x, y and z along a, b and c. Symmetry, and Kleinman's at low frequency, gives the entries that aren't listed, and all change sign in the inverted crystal.", "A powder's d is Kurtz and Perry's root mean square over orientations, which ignores phase matching. The largest d is a size, without its sign.", "The values leave out spin–orbit coupling.", "The remaining notes are on the crystal's structure and ground state.", "The gap in r²SCAN+rVV10 is typically 20 to 30% too narrow, by our tests."], "caution": "Some of these results are doubtful; see the notes after them.", "values": {"powder_d_pm_per_V": 9.42, "largest_d_with_pump_and_harmonic_polarised_alike_pm_per_V": 15.3, "light_polarised_for_that_d": "at θ = 43° from z and φ = 0° from x", "d_pm_per_V": {"d33": -11.7, "d31": -10.5, "d32": -0.74}, "refractive_indices_for_light_polarised": {"along a": 2.303, "along b": 2.168, "along c": 2.086}, "miller_ratio_pm_per_V": 0.174}, "measured": ["Measured on TeO2 (paratellurite, P41212): refractive index 2.274 (single crystal, at 589.3 nm, in the basal plane).", "Measured on TeO2 (paratellurite, P41212): refractive index 2.43 (single crystal, at 589.3 nm, along c).", "Measured on TeO2 (P41212): refractive index 2.26 (in the basal plane).", "Measured on TeO2 (P41212): refractive index 2.43 (at 589 nm, along c).", "Measured on TeO2 (phase not stated): refractive index 2.18 (in the basal plane, n_infinity, electronic long-wavelength limit).", "Measured on TeO2 (tetragonal, P41212): refractive index 2.4295 (at 589 nm, along c)."], "structure": {"cell": {"a": 5.342, "b": 4.349, "c": 7.773}, "sites": [["Te", "2a", 0, 0.1172, 0], ["Te", "2b", 0.5, 0.2818, 0.3622], ["O", "2a", 0, 0.2174, 0.2323], ["O", "2b", 0.5, 0.3068, 0.921], ["O", "4c", 0.2494, 0.2017, 0.5375]], "relaxed_in": "r²SCAN+rVV10", "starting_structure": "a calculated one from the Alexandria database"}, "ground_state": {"method": "r²SCAN+rVV10", "program": "dft", "energy_above_hull_meV_per_atom": 41, "magnetic_order": "none"}, "notes_on_the_results": {"notes": ["Miller's ratio is the powder's d over the cube of the mean linear susceptibility. The run bounds its own numerical error at 0.01 pm/V in an entry of d.", "A vibration at Γ is imaginary, at 45i cm⁻¹, so in r²SCAN+rVV10 the crystal would distort, unless zero-point motion or heat holds it. The values are for the structure as it stands.", "The remaining notes are on the crystal's structure and ground state.", "The crystal lies 41 meV per atom above another structure of this formula, a measured one (COD 1530871) in space group P4_32_12, whose strongest bonds, judged by their lengths, form a three-dimensional network."]}, "run_times": {"this_property": ["r²SCAN DFPT Raman tensors and χ⁽²⁾ with their ground state (12 atoms, 24 k-points, 168-point k-mesh for the density and further k-points of its own for the field's response): 44 s on 16 vCPUs (AMD EPYC)."]}}